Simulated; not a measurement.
{"formula": "ZnCo2O4", "space_group": "Fd-3m", "property": "relaxed structure and ground state", "method": {"name": "PBEsol", "program": "dft", "in_general": "The crystal is relaxed with density functional theory in a plane-wave PAW code, using PBEsol, a GGA functional, with spin. DFT starts from a learned potential's guess (PET-MAD or PET-OMat) where that lies near the starting structure, and from the starting structure too where the guess goes far. A few collinear magnetic orders are tried wherever a moment survives, and the relaxation keeps the starting symmetry unless such an order lowers it. All this is at 0 K, for perfectly ordered crystals, without zero-point energy, spin–orbit coupling, a Hubbard U or long-range dispersion forces."}, "structure": {"origin_choice": 2, "cell": {"a": 8.039}, "sites": [["Zn", "8a", 0.125, 0.125, 0.125], ["Co", "16d", 0.5, 0.5, 0.5], ["O", "32e", 0.2647, 0.2647, 0.2647]], "relaxed_in": "PBEsol", "starting_structure": "a calculated one from the Materials Project", "before_relaxation": {"space_group": "Fd-3m", "origin_choice": 2, "cell": {"a": 8.067}, "sites": [["Zn", "8a", 0.125, 0.125, 0.125], ["Co", "16d", 0.5, 0.5, 0.5], ["O", "32e", 0.2641, 0.2641, 0.2641]]}}, "values": {"volume_Å3_per_atom": 9.28, "density_g_per_cm3": 6.32, "formation_energy_eV_per_atom": -1.275, "band_gap_eV": 0.68, "least_direct_gap_eV": 0.68, "magnetic_order": "none"}, "notes_on_the_results": {"notes": ["Relaxed ZnCo₂O₄: space group Fd-3m, 14 atoms in the primitive cell, 9.28 Å³ per atom, 6.32 g/cm³", "Neighbours: Zn has 4 O at 1.95 Å [ZnO₄ tetrahedron]. Co has 6 O at 1.90 Å [CoO₆ octahedron, angles 83 to 97°]. O has 3 Co at 1.90 Å and 1 Zn at 1.95 Å. The shortest Co–Co distance is 2.84 Å, Zn–Co 3.33 Å and Zn–Zn 3.48 Å.", "Formation energy: −1.275 eV per atom, from hcp Zn (space group P6_3/mmc), ferromagnetic hcp Co (space group P6_3/mmc) and O₂ molecules.", "Magnetism: no moments. No lower state came from starting with parallel or opposed spins.", "Band gap (PBEsol): 0.68 eV, direct, at a point near k = (0.92, 0, 0). Here k is in the reciprocal axes of the conventional cell."]}, "run_times": {"this_calculation": ["PBEsol single point, 10 runs: from 3 s (14 atoms, 5×5×5 k-mesh, light settings) to 15 s (28 atoms, 64 k-points, spin-polarised, light settings) on 4 vCPUs, summing to 74 s.", "PBEsol relaxation (14 atoms, 5×5×5 k-mesh, 5 steps): 4 s on 4 vCPUs (AMD EPYC).", "PBEsol single point with band energies, 3 runs (14 atoms, 6×6×6 k-mesh): from 4 s (bands at 10 k-points) to 5 s (bands at 47 k-points) on 4 vCPUs (AMD EPYC), summing to 13 s.", "Together these used 6.1 vCPU-minutes."]}}